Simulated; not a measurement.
{"defect": "interstitial B", "place": "1.4 Å into the amorphous InGa₃Zn₂O₈ from interface 2, amorphous InGa₃Zn₂O₈ over amorphous Al₂O₃", "stack": "amorphous Al₂O₃ on amorphous InGa₃Zn₂O₈", "series": ["an interstitial at one place by the interface (at atom O214) in a stack of amorphous Al₂O₃ on amorphous InGa₃Zn₂O₈, by its element"], "model": "The clean cell has 270 atoms and is 11.0 × 11.0 Å in the plane. It repeats 14 Å of amorphous InGa₃Zn₂O₈ and 11 Å of amorphous Al₂O₃, with no vacuum. The periodic stack has 14 Å of amorphous InGa₃Zn₂O₈ and 11 Å of amorphous Al₂O₃, with two abrupt interfaces and no hydrogen. Both glasses were melted and quenched together, with walls to keep their cations from mixing, on the learned potential NEP89, and then annealed on the learned potential PET-MAD, while a restraint kept the layers from polarising along the normal. This one was chosen from 8 that r²SCAN relaxed, by their energies, gaps, built-in fields and odd coordinations. It was quenched as InGaZnO₄, and Ga then replaced half of the In, evenly in depth and on the sites with fewer neighbours. r²SCAN aged it by keeping whichever of 1022 local disturbances lowered it, and relaxed its atoms and its period at a fixed area. The glass rearranged on that replacement, with atoms moving by up to 2.2 Å, so a site may have other neighbours than in the InGaZnO₄ stack. It is one model of many possible local structures.", "method": "Plane-wave PAW DFT in our DFT code, with waves that fade out about a cutoff of 510 eV and end at 561, the one k-point (¼, ¼, ¼) and 0.01 eV of Gaussian smearing. The meta-GGA r²SCAN and the screened hybrid HSE06 each relaxed all the atoms, at a fixed lattice. The learned potential PET-MAD, which knows no charge, relaxed 126 starts near this site and proposed 32 forms. Rough neutral single points, and then the relaxed states' orbitals, suggested which charges could be stable with the Fermi level between about 0.0 and 4.5 eV on HSE06's scale below. No charge past ±4 was tried, nor past ±2 in a cell that differs from the clean one only by an O atom or an added H. r²SCAN relaxed the likeliest forms, and some that were built by rule, with the charge +3, +2 or +1. In each charge that it held, it also relaxed any new form among the lowest two that another learned potential found from those forms and 32 or more distortions. That search had two rounds, whose starts and forms are counted together, repeats included. The second had more and other distortions, and handed up to twice as many forms to r²SCAN. HSE06 relaxed the lowest of them and further starts, with the charge +3, +2 or +1. Each charge's lowest state was then solved again, in every functional, with a free spin and a search for lower electronic states. A charge counts only if it stays at the defect. Its periodic images are removed by this study's own solution of Komsa and Pasquarello's model, with a Gaussian charge and a fitted dipole between layers of calculated permittivity, lined up at the far atoms. As a check, HSE06 relaxed each state again in a cell of twice the area, without that search. A layer's band edges are calculated apart, in the same functional on a k-mesh, and lined up by the potential at its inner atoms. They are the bulk material's, and lack a thin layer's confinement, though a monolayer's are those of the lone sheet. A crystal's have r²SCAN's shift from spin–orbit coupling, which nothing else has, and a glass's lie in the tails of its bands. No energy has vibrations or temperature.", "known_errors": "Against 10 measured levels of dangling bonds at Si and SiC under SiO₂, HSE06 was 0.58 eV off on average (28% of the gap). That failed our check, as it did no better between like cases than predicting no change. On Si its +1/0 levels were on average 0.31 eV too low (28%), and its 0/−1 levels 0.13 eV too high (12%). On SiC those of a C adatom over a second-layer C, which may not be the measured centre, were 2.01 eV too high (62%). Against 46 measured levels of main-group defects in bulk crystals, placed in the middle of such stacks' channels, HSE06 gave a value for 43, and was 0.13 eV off on average (7% of the gap). That missed our marks, but beat predicting no change between like cases. Against 24 measured levels of transition metals placed likewise, HSE06 was 0.18 eV off on average (13% of the gap). That passed our check. Against 9 measured levels in insulators, which are less surely assigned, HSE06 gave a value for 7, and was 0.54 eV off on average (8% of the insulator's calculated gap), mostly too low. That missed our marks, but beat predicting no change between like cases. Against 36 measured valence offsets at insulators, HSE06 was 0.73 eV off on average (36% of their size), mostly too low. That missed our marks, but beat predicting no change between like cases. HSE06's isotropic hyperfine couplings were a median of 22% from 9 measured ones. That missed our marks, but beat predicting no change between like cases. A 4×4 k-mesh moved r²SCAN's formation energies of seven defects by up to 0.03 eV (about 1%) in a stack on Si that is 12 Å wide, and a Si vacancy's by 0.18 eV (about 5%) in one of 11 Å. The search for forms had one round unless the method says two, and it can miss a lower one, above all in a glass. After one round, a harder search put some charge over 0.1 eV lower in r²SCAN in 18 of 70 random defects, by 0.55 eV on average (19% of those formation energies) and up to 1.3. After two, a third round did so in 8 of 50 others, by 0.47 eV on average (23% of those formation energies) and up to 1.0. A state with fewer than two unpaired electrons had our DFT code's light search for lower electronic states, and its standard one lowered none of 180 such states. In 139 defects, VASP's r²SCAN levels on the same structures differed by 0.02 eV on average (0.8% of the first layer's HSE06 gap).", "notes": ["In HSE06 these atoms have left their sites in the clean stack, by up to 2.1 Å: in charge +3, Zn48, O93 and Al177; in charge +2, Zn45 and Zn48; in charge +1, Zn45, O93 and O128. The energies and levels of such a charge include that rearrangement.", "In charge +2 the atoms ended in different forms in HSE06 and r²SCAN, so part of their difference is one of structure.", "In HSE06's charge +3, +2 and +1 the stack has rebonded well beyond the defect, and an atom over 5 Å away has moved by over 1 Å. Its energy and levels include that rearrangement.", "In HSE06's charge +1 the added atom has pushed one of the stack's own over 2 Å away. The place given is the added atom's, and the trap may lie several Å from it.", "A cell of twice the area moves HSE06's energy of charge +3 by +0.25 eV, so the values aren't converged to better than that.", "In HSE06 the far atoms' potential fits the model of charge +3 poorly, so its correction is less sure.", "A level within about 1 eV of an edge of amorphous InGa₃Zn₂O₈ may be that of a carrier which the glass traps by itself, beside the defect.", "In charge +3 it lies 1.1 Å into the amorphous Al₂O₃ from interface 2, amorphous InGa₃Zn₂O₈ over amorphous Al₂O₃.", "In HSE06 the valence band of amorphous Al₂O₃ reaches into the gap of amorphous InGa₃Zn₂O₈, to 0.38 eV, so a level or a Fermi level under that lies in that band.", "At a level outside the gap of amorphous InGa₃Zn₂O₈, one of the two charges would in time give its carrier to those bands. It stays at the defect here, since this thin cell's gap is wider or its own atoms hold it."], "conventions": "Edges, levels and orbitals count from each functional's own valence edge of amorphous InGa₃Zn₂O₈, where that layer comes nearest to the defect. A formation energy has the Fermi level there, and exchanges atoms with α-rhombohedral B. A solid element has its r²SCAN structure, a dense k-mesh, and no spin unless it's Cr, Mn, Fe, Co or Ni. Atoms keep their numbers in the clean stack. The near atoms' places count from the defect's centre, with z across the layers. Each is at its periodic image nearest that, so a bond may cross the cell's edge. An IAO charge is an atom's charge in our DFT code's intrinsic atomic orbitals. A distortion includes any shift of whole layers against each other, which so small a cell can exaggerate.", "band_edges_eV": {"HSE06": {"amorphous InGa₃Zn₂O₈": {"valence": 0.0, "conduction": 2.86}, "amorphous Al₂O₃": {"valence": 0.38, "conduction": 5.82}}, "HISS": {"amorphous InGa₃Zn₂O₈": {"valence": 0.0, "conduction": 3.81}, "amorphous Al₂O₃": {"valence": 0.34, "conduction": 6.85}}, "TASK": {"amorphous InGa₃Zn₂O₈": {"valence": 0.0, "conduction": 2.71}, "amorphous Al₂O₃": {"valence": 0.28, "conduction": 6.39}}, "r²SCAN": {"amorphous InGa₃Zn₂O₈": {"valence": 0.0, "conduction": 1.71}, "amorphous Al₂O₃": {"valence": 0.35, "conduction": 4.72}}}, "lowest held charges as the Fermi level rises through the gap of amorphous InGa₃Zn₂O₈": {"HSE06": ["+3"], "HISS": ["+3"], "TASK": ["+3", "+1"], "r²SCAN": ["+3"]}, "charge_transition_levels": [{"charges": "+3/+2", "eV": {"HSE06": 5.55, "HISS": 6.17, "TASK": 4.46, "r²SCAN": 4.35}, "against amorphous InGa₃Zn₂O₈": {"over the conduction edge": ["HSE06", "HISS", "TASK", "r²SCAN"]}, "in_HSE06": {"both_charges_can_be_the_lowest": false, "mass_weighted_distortion_angstrom_root_u": 27.3, "note": "The two charges differ in their bonds, so the distortion and any relaxation energy include that rebonding, which may have a barrier.", "from the edges of amorphous InGa₃Zn₂O₈, eV": {"over_valence": 5.55, "under_conduction": -2.69}, "from the edges of amorphous Al₂O₃, eV": {"over_valence": 5.17, "under_conduction": 0.27}, "at the fixed atoms of charge +2": {"vertical_level_eV": 0.18, "relaxation_energy_eV": 5.37}, "eV in a cell of twice the area": 5.45}}, {"charges": "+3/+1", "eV": {"HSE06": 3.48, "HISS": 4.06, "TASK": 2.54, "r²SCAN": 2.4}, "against amorphous InGa₃Zn₂O₈": {"over the conduction edge": ["HSE06", "HISS", "r²SCAN"], "in the gap": ["TASK"]}, "in_HSE06": {"both_charges_can_be_the_lowest": true, "mass_weighted_distortion_angstrom_root_u": 31.0, "note": "The two charges differ in their bonds, so the distortion and any relaxation energy include that rebonding, which may have a barrier.", "from the edges of amorphous InGa₃Zn₂O₈, eV": {"over_valence": 3.48, "under_conduction": -0.61}, "from the edges of amorphous Al₂O₃, eV": {"over_valence": 3.09, "under_conduction": 2.34}, "eV in a cell of twice the area": 3.38}}, {"charges": "+2/+1", "eV": {"HSE06": 1.4, "HISS": 1.95, "TASK": 0.61, "r²SCAN": 0.45}, "against amorphous InGa₃Zn₂O₈": {"in the gap": ["HSE06", "HISS", "TASK", "r²SCAN"]}, "in_HSE06": {"both_charges_can_be_the_lowest": false, "mass_weighted_distortion_angstrom_root_u": 11.7, "note": "The two charges differ in their bonds, so the distortion and any relaxation energy include that rebonding, which may have a barrier.", "from the edges of amorphous InGa₃Zn₂O₈, eV": {"over_valence": 1.4, "under_conduction": 1.46}, "from the edges of amorphous Al₂O₃, eV": {"over_valence": 1.02, "under_conduction": 4.42}, "at the fixed atoms of charge +2": {"vertical_level_eV": 3.21, "relaxation_energy_eV": 1.8}, "eV in a cell of twice the area": 1.32}}], "U = E(q+1) + E(q−1) − 2E(q), in eV, by q": {"+2": {"HSE06": -4.15, "HISS": -4.22, "TASK": -3.85, "r²SCAN": -3.91}}, "charge_states": [{"charge": "+3", "formation_energy_eV": {"HSE06": -10.61, "HISS": -12.53, "r²SCAN": -7.58}, "in_HSE06": {"net_spin_moment_mu_B": 0, "atoms": [{"atom": "B271", "bonds_angstrom": {"O214": 1.463, "O194": 1.47, "O93": 1.472, "O222": 1.516}, "bond_angles_degrees": [106.0, 107.5, 108.5, 109.2, 111.4, 114.0], "iao_charge": 0.61}, {"atom": "In27", "bonds_angstrom": {"O69": 2.017, "O116": 2.039, "O257": 2.092, "O118": 2.099}, "bond_angles_degrees": [86.4, 94.5, 100.3, 109.5, 113.1, 140.5], "iao_charge": 1.28, "iao_charge_in_the_clean_stack": 1.26}, {"atom": "O252", "bonds_angstrom": {"Al170": 1.755, "Al155": 1.795, "Zn51": 2.11}, "bond_angles_degrees": [97.5, 121.8, 140.7], "iao_charge": -1.0, "iao_charge_in_the_clean_stack": -0.97}, {"atom": "Ga32", "bonds_angstrom": {"O80": 1.848, "O256": 1.864, "O257": 1.88, "O209": 1.901}, "bond_angles_degrees": [80.9, 94.7, 109.6, 115.1, 117.2, 139.9], "iao_charge": 1.15, "iao_charge_in_the_clean_stack": 1.13}, {"atom": "O135", "bonds_angstrom": {"Al181": 1.781, "Ga5": 1.929, "Ga34": 2.007}, "bond_angles_degrees": [92.7, 124.9, 142.4], "iao_charge": -0.83, "iao_charge_in_the_clean_stack": -0.84}, {"atom": "Zn48", "bonds_angstrom": {"O247": 1.834, "O67": 1.848, "O265": 1.954}, "bond_angles_degrees": [108.9, 117.4, 131.1], "iao_charge": 1.51, "iao_charge_in_the_clean_stack": 1.52}, {"atom": "O76", "bonds_angstrom": {"Ga20": 1.873, "Ga28": 1.913, "In26": 2.174}, "bond_angles_degrees": [104.2, 108.5, 120.4], "iao_charge": -0.8, "iao_charge_in_the_clean_stack": -0.86}, {"atom": "O93", "bonds_angstrom": {"B271": 1.472, "Al170": 1.953, "Ga9": 2.032, "In26": 2.25}, "bond_angles_degrees": [88.5, 96.7, 99.8, 113.2, 122.9, 129.8], "iao_charge": -0.67, "iao_charge_in_the_clean_stack": -0.98}], "new_bonds_angstrom": {"Ga15–O203": 2.16, "In33–O75": 2.33, "Ga34–O135": 2.01, "Zn45–O121": 2.13, "Zn48–O265": 1.95, "Zn49–O88": 2.09, "O73–Al181": 2.07, "O82–Al176": 2.06, "O93–Al170": 1.95, "O93–B271": 1.47, "O97–Al187": 1.97, "Al177–O197": 1.83, "Al177–O207": 1.76, "O194–B271": 1.47, "O214–B271": 1.46, "O222–B271": 1.52}, "broken_bonds_angstrom": {"In27–O252": 3.04, "Ga32–O135": 2.96, "Zn48–O76": 2.86, "Zn48–O93": 5.39, "Zn49–O80": 2.63, "O82–Al149": 2.68, "Al146–O213": 2.53, "Al165–O222": 3.01, "Al177–O194": 3.09, "Al177–O214": 2.62}, "largest_move_of_a_host_atom_angstrom": {"within 5 Å": 1.67, "beyond": 1.93}, "included_correction_for_periodic_images_eV": 0.5, "near_atoms_angstrom": {"O128": [0.15, -0.96, 0.34], "Ga9": [-0.3, -0.94, -1.4], "O93": [0.97, 0.63, -1.69], "Zn45": [-0.79, -0.32, 1.88], "Zn51": [1.92, -1.8, 0.63], "In26": [2.35, 1.39, -0.09], "O89": [-1.96, -0.17, -1.96], "O121": [-2.63, 0.68, 1.48], "Ga5": [-3.06, 0.54, -0.41], "B271": [0.77, 1.86, -2.47], "O76": [1.16, 2.95, 0.84], "O252": [2.25, -2.0, -1.44], "O96": [-3.02, -1.45, -0.2], "Al170": [2.23, -0.61, -2.52], "O247": [-0.2, 0.64, 3.38], "O97": [0.48, -1.27, -3.19], "O194": [-0.65, 2.18, -2.62], "O135": [-2.54, 2.4, -0.38], "O131": [-1.45, -2.11, 2.43], "O214": [1.56, 2.93, -1.85], "O69": [3.48, 0.39, -1.7], "Zn48": [-0.39, 2.46, 3.19], "Ga34": [-2.93, 2.57, 1.58], "Al181": [-1.97, 3.32, -1.79], "O67": [-1.42, 3.46, 2.04], "Ga28": [0.8, 4.3, -0.46], "O222": [1.35, 1.67, -3.86], "Ga20": [2.1, 3.37, 2.41], "O80": [3.69, 3.0, -0.25], "Al155": [2.53, -3.77, -1.47], "O257": [-4.89, 0.93, -0.3], "In27": [4.95, -0.72, -0.88], "O118": [-4.56, -1.09, -2.32], "O265": [1.14, 3.34, 4.02], "O116": [5.21, -2.35, 0.33], "O256": [-4.67, 3.2, 1.24], "Ga32": [-5.48, 2.71, -0.36], "O209": [5.21, 3.4, -2.11]}}, "change of HSE06's formation energy in a cell of twice the area, eV": 0.25, "higher_forms_without_the_electronic_search": {"r²SCAN": [{"eV_higher": 0.03, "net_spin_moment_mu_B": 0, "new_bonds_angstrom": {"Ga15–O203": 2.14, "In33–O75": 2.34, "Ga34–O135": 2.02, "Zn45–O121": 2.12, "Zn48–O265": 1.96, "Zn49–O88": 2.14, "O73–Al181": 2.08, "O93–Al170": 2.0, "O93–B271": 1.46, "O97–Al187": 2.01, "Al162–O239": 2.13, "Al177–O197": 1.84, "Al177–O207": 1.79, "O194–B271": 1.47, "O214–B271": 1.48, "O222–B271": 1.53}, "broken_bonds_angstrom": {"In26–O214": 2.63, "Ga32–O135": 2.91, "Zn48–O76": 2.91, "Zn48–O93": 5.34, "Zn49–O80": 2.57, "Al146–O213": 2.69, "Al165–O222": 2.93, "Al177–O194": 3.0}}, {"eV_higher": 0.1, "net_spin_moment_mu_B": 0, "new_bonds_angstrom": {"Ga15–O203": 2.14, "In33–O75": 2.36, "Ga34–O135": 2.02, "Zn45–O121": 2.12, "Zn48–O265": 1.97, "Zn49–O88": 2.1, "O73–Al181": 2.12, "O82–Al176": 2.06, "O93–Al170": 1.92, "O93–B271": 1.51, "O97–Al187": 1.95, "Al177–O196": 1.84, "Al177–O207": 1.78, "O194–B271": 1.48, "O214–B271": 1.45, "O222–B271": 1.52}, "broken_bonds_angstrom": {"In27–O252": 3.14, "Ga32–O135": 2.99, "Zn48–O76": 2.72, "Zn48–O93": 5.43, "Zn49–O80": 2.6, "O82–Al149": 2.68, "Al156–O196": 2.31, "Al162–O207": 2.36, "Al165–O222": 3.0, "Al177–O194": 3.14, "Al177–O214": 3.5}}, {"eV_higher": 0.2, "net_spin_moment_mu_B": 0, "new_bonds_angstrom": {"Ga15–O203": 2.17, "In33–O75": 2.35, "Ga34–O135": 1.99, "Zn45–O121": 2.1, "Zn48–O265": 1.97, "Zn49–O88": 2.14, "O73–Al181": 2.1, "O82–Al176": 2.08, "O93–Al170": 2.02, "O93–B271": 1.47, "O97–Al187": 1.86, "Al160–O236": 1.83, "Al177–O197": 1.81, "Al177–O207": 1.76, "O194–B271": 1.47, "O214–B271": 1.47, "O222–B271": 1.54}, "broken_bonds_angstrom": {"In27–O252": 2.82, "Ga32–O135": 2.91, "Zn48–O76": 2.78, "Zn48–O93": 5.21, "Zn49–O80": 2.52, "O82–Al149": 2.68, "O89–Al160": 2.91, "Al146–O213": 2.58, "Al165–O222": 2.95, "Al177–O194": 3.06, "Al177–O214": 2.56, "Al187–O249": 2.56}}, {"eV_higher": 0.38, "net_spin_moment_mu_B": 0, "new_bonds_angstrom": {"Ga15–O203": 2.1, "In33–O75": 2.43, "Ga34–O135": 2.03, "Zn42–O195": 2.18, "Zn45–O121": 2.14, "Zn48–O265": 2.02, "Zn49–O88": 2.02, "Zn49–O126": 2.24, "Zn51–O100": 2.13, "O82–Al176": 2.11, "O93–B271": 1.34, "O120–Al148": 2.1, "O125–Al142": 1.98, "Al177–O197": 1.77, "O194–B271": 1.39, "O214–B271": 1.39}, "broken_bonds_angstrom": {"Ga32–O135": 2.71, "Zn48–O93": 4.12, "Zn49–O80": 3.06, "Zn51–O252": 3.17, "O82–Al149": 2.6, "Al142–O197": 3.0, "Al148–O214": 3.07, "Al165–O222": 2.78, "Al177–O194": 2.86}}, {"eV_higher": 0.8, "net_spin_moment_mu_B": 0, "new_bonds_angstrom": {"In33–O75": 2.36, "Zn45–O121": 1.95, "Zn45–O243": 2.07, "Zn46–O136": 2.06, "Zn51–O100": 2.19, "Zn51–O232": 2.01, "Zn58–O257": 2.07, "O82–Al176": 2.18, "O93–B271": 1.34, "O128–B271": 1.38, "Al185–O236": 2.01, "O198–B271": 1.41}, "broken_bonds_angstrom": {"Ga9–O93": 2.66, "In23–O232": 3.89, "In26–O93": 2.88, "Ga35–O256": 2.56, "Zn45–O128": 3.49, "Zn46–O77": 2.65, "Zn51–O252": 2.86, "Zn58–O243": 3.25, "O82–Al149": 2.53}}, {"eV_higher": 0.84, "net_spin_moment_mu_B": 0, "new_bonds_angstrom": {"In26–O87": 2.38, "In33–O75": 2.34, "Ga34–O135": 2.07, "Zn45–O121": 2.11, "Zn48–O265": 1.97, "Zn51–O100": 2.16, "O69–B271": 1.45, "O93–B271": 1.45, "O97–Al187": 2.23, "O214–B271": 1.52, "O222–B271": 1.51}, "broken_bonds_angstrom": {"In26–O214": 2.69, "In27–O69": 2.77, "Ga28–O214": 2.5, "Ga32–O135": 2.68, "Zn48–O76": 2.9, "Zn48–O93": 4.92, "Zn51–O252": 2.83, "Zn54–O265": 2.42, "Al165–O222": 2.7}}, {"eV_higher": 2.29, "net_spin_moment_mu_B": 0, "new_bonds_angstrom": {"Ga5–O73": 1.96, "Ga15–O203": 2.13, "In33–O75": 2.5, "Ga34–O135": 2.02, "Zn42–O195": 2.18, "Zn45–O100": 2.04, "Zn45–O198": 2.25, "Zn48–O265": 2.22, "Zn49–O88": 2.02, "Zn51–O116": 2.13, "O93–B271": 1.33, "O121–B271": 1.42, "O128–B271": 1.43, "Al165–O269": 2.09}, "broken_bonds_angstrom": {"Ga5–O96": 2.71, "Ga5–O121": 2.58, "Ga9–O93": 3.05, "In27–O252": 3.37, "Ga32–O135": 2.76, "Zn48–O93": 2.41, "Zn49–O80": 2.64, "Zn51–O128": 3.63, "Al162–O269": 2.8}}]}}, {"charge": "+2", "formation_energy_eV": {"HSE06": -5.06, "HISS": -6.37, "r²SCAN": -3.23}, "in_HSE06": {"net_spin_moment_mu_B": 1, "atoms": [{"atom": "B271", "bonds_angstrom": {"O93": 1.274, "O128": 1.354, "In26": 2.559}, "bond_angles_degrees": [106.5, 120.2, 130.5], "iao_charge": 0.36}, {"atom": "Ga9", "bonds_angstrom": {"O97": 1.806, "O92": 1.833, "O128": 1.843, "O89": 1.859}, "bond_angles_degrees": [103.3, 103.7, 105.4, 107.0, 113.5, 122.2], "iao_charge": 1.16, "iao_charge_in_the_clean_stack": 1.07}, {"atom": "O93", "bonds_angstrom": {"B271": 1.274, "Ga5": 2.053}, "bond_angles_degrees": [133.5], "iao_charge": -0.55, "iao_charge_in_the_clean_stack": -0.98}, {"atom": "In26", "bonds_angstrom": {"O80": 2.089, "O198": 2.138, "O69": 2.169, "O76": 2.22, "O214": 2.357, "B271": 2.559}, "iao_charge": 1.13, "iao_charge_in_the_clean_stack": 1.22}, {"atom": "Zn45", "bonds_angstrom": {"O247": 1.876, "O131": 1.926, "O121": 1.951, "O243": 2.077}, "bond_angles_degrees": [93.3, 95.0, 95.5, 118.4, 119.7, 120.0], "iao_charge": 1.52, "iao_charge_in_the_clean_stack": 1.48}, {"atom": "O128", "bonds_angstrom": {"B271": 1.354, "Ga9": 1.843, "Zn51": 2.043}, "bond_angles_degrees": [104.4, 120.3, 123.8], "iao_charge": -0.68, "iao_charge_in_the_clean_stack": -1.1}, {"atom": "Zn48", "bonds_angstrom": {"O247": 1.85, "O67": 1.875, "O265": 2.088, "O76": 2.212}, "bond_angles_degrees": [87.0, 88.2, 98.9, 120.8, 128.4, 128.7], "iao_charge": 1.52, "iao_charge_in_the_clean_stack": 1.52}, {"atom": "Zn58", "bonds_angstrom": {"O227": 1.918, "O121": 1.953, "O257": 2.015, "O238": 2.119}, "bond_angles_degrees": [84.7, 99.0, 100.6, 112.9, 124.2, 129.7], "iao_charge": 1.53, "iao_charge_in_the_clean_stack": 1.52}], "new_bonds_angstrom": {"Ga5–O93": 2.05, "In26–B271": 2.56, "In33–O75": 2.31, "Zn45–O121": 1.95, "Zn45–O243": 2.08, "Zn48–O265": 2.09, "Zn58–O257": 2.01, "O82–Al176": 2.09, "O93–B271": 1.27, "O128–B271": 1.35, "Al170–O222": 2.03}, "broken_bonds_angstrom": {"Ga9–O93": 2.9, "In26–O93": 3.38, "Zn45–O128": 3.44, "Zn48–O93": 3.09, "Zn58–O243": 3.3, "O82–Al149": 2.61, "O92–Al143": 2.3, "Al165–O222": 2.84}, "largest_move_of_a_host_atom_angstrom": {"within 5 Å": 1.85, "beyond": 1.08}, "hirshfeld_spins": {"B271": 0.35, "In26": 0.19, "O128": 0.08, "O93": 0.08}, "hyperfine_couplings_MHz": [{"atom": "In26", "isotope": "In-115", "isotropic": 1242.9, "principal_values": [1174.7, 1182.7, 1371.4]}, {"atom": "B271", "isotope": "B-11", "isotropic": 249.7, "principal_values": [227.2, 230.4, 291.4]}, {"atom": "O128", "isotope": "O-17", "isotropic": -80.1, "principal_values": [-104.8, -69.0, -66.6]}, {"atom": "O93", "isotope": "O-17", "isotropic": -60.5, "principal_values": [-87.9, -50.4, -43.2]}], "localised_orbitals": [{"eV": 0.73, "spin": "up", "filling": 1.0, "share_on_the_near_atoms": 0.91, "largest_shares": {"B271": 0.34, "In26": 0.12, "O93": 0.1, "O128": 0.08}}, {"eV": 2.87, "spin": "down", "filling": 0.0, "share_on_the_near_atoms": 0.75, "largest_shares": {"B271": 0.26, "In26": 0.14, "O198": 0.06, "O128": 0.06}}], "included_correction_for_periodic_images_eV": 0.21, "near_atoms_angstrom": {"B271": [0.15, 0.45, 0.13], "O128": [0.41, -0.84, -0.16], "O93": [-0.93, 1.12, 0.04], "Ga9": [-0.54, -1.17, -1.7], "Zn51": [2.26, -1.63, 0.23], "In26": [2.4, 1.67, 0.13], "Ga5": [-2.88, 0.6, -0.37], "O89": [-2.09, -0.24, -2.13], "Zn45": [-1.57, -0.16, 2.57], "O198": [3.05, -0.14, 1.08], "O96": [-2.9, -1.46, -0.27], "O97": [0.59, -0.9, -3.09], "O131": [-1.31, -2.04, 2.25], "O121": [-2.96, 0.81, 1.59], "O247": [-0.21, 0.79, 3.45], "O76": [1.15, 3.23, 1.09], "Al170": [2.29, -0.31, -2.79], "O92": [-1.03, -2.93, -1.9], "O69": [3.23, 0.64, -1.59], "Zn48": [-0.16, 2.48, 2.7], "O214": [1.59, 3.07, -1.58], "O67": [-1.55, 3.44, 1.88], "O80": [3.86, 3.14, -0.14], "Zn58": [-4.72, -0.02, 1.73], "O257": [-4.99, 0.67, -0.14], "O243": [-2.68, -0.42, 4.3], "O238": [-4.13, -1.95, 2.39], "O265": [1.11, 3.41, 4.08], "O227": [5.29, 0.58, 3.26]}}, "change of HSE06's formation energy in a cell of twice the area, eV": 0.15, "higher_forms_without_the_electronic_search": {"HSE06": [{"eV_higher": 0.1, "net_spin_moment_mu_B": 1, "new_bonds_angstrom": {"Ga5–O93": 2.26, "In26–O87": 2.46, "In26–B271": 2.56, "In33–O75": 2.37, "Zn45–O121": 1.96, "Zn45–O243": 2.05, "Zn58–O257": 2.03, "O82–Al176": 2.07, "O93–B271": 1.28, "O128–B271": 1.34, "Al170–O222": 2.03}, "broken_bonds_angstrom": {"Ga9–O93": 3.01, "In26–O93": 3.33, "Zn45–O128": 3.49, "Zn58–O243": 3.3, "O82–Al149": 2.63, "Al165–O222": 2.85}}], "r²SCAN": [{"eV_higher": 0.09, "net_spin_moment_mu_B": 1, "new_bonds_angstrom": {"Ga5–O93": 2.09, "In26–B271": 2.53, "In33–O75": 2.32, "Zn45–O121": 1.95, "Zn45–O243": 2.08, "Zn48–O265": 2.08, "Zn58–O257": 2.03, "O93–B271": 1.28, "O128–B271": 1.36, "Al165–O269": 2.12}, "broken_bonds_angstrom": {"Ga9–O93": 2.72, "In26–O93": 3.32, "Zn45–O128": 3.2, "Zn48–O93": 3.11, "Zn58–O243": 3.26, "O92–Al143": 2.5, "Al162–O269": 2.56}}, {"eV_higher": 0.89, "net_spin_moment_mu_B": 1, "new_bonds_angstrom": {"Ga9–O96": 2.28, "In26–B271": 2.45, "Zn45–O100": 2.11, "O93–B271": 1.28, "O128–B271": 1.37, "Al165–O269": 2.07}, "broken_bonds_angstrom": {"Ga5–O96": 2.39, "Ga9–O93": 2.75, "In26–O93": 3.14, "In27–O252": 2.78, "O92–Al143": 2.47, "Al162–O269": 2.66}}]}}, {"charge": "+1", "formation_energy_eV": {"HSE06": -3.66, "HISS": -4.41, "r²SCAN": -2.78}, "in_HSE06": {"net_spin_moment_mu_B": 0, "atoms": [{"atom": "B271", "bonds_angstrom": {"O93": 1.333, "O128": 1.344, "Ga9": 2.01}, "bond_angles_degrees": [110.5, 121.4, 127.5], "iao_charge": 0.24}, {"atom": "Ga9", "bonds_angstrom": {"O97": 1.853, "O92": 1.878, "O89": 1.955, "B271": 2.01}, "bond_angles_degrees": [94.6, 96.5, 100.0, 103.5, 119.3, 136.1], "iao_charge": 0.8, "iao_charge_in_the_clean_stack": 1.07}, {"atom": "O93", "bonds_angstrom": {"B271": 1.333, "Ga5": 2.024, "Zn48": 2.085}, "bond_angles_degrees": [106.1, 121.9, 128.1], "iao_charge": -0.69, "iao_charge_in_the_clean_stack": -0.98}, {"atom": "O128", "bonds_angstrom": {"B271": 1.344, "Zn51": 1.988, "In26": 2.174}, "bond_angles_degrees": [97.5, 113.9, 119.2], "iao_charge": -0.73, "iao_charge_in_the_clean_stack": -1.1}, {"atom": "In26", "bonds_angstrom": {"O80": 2.064, "O69": 2.132, "O128": 2.174, "O198": 2.231, "O76": 2.276, "O87": 2.344}, "iao_charge": 1.24, "iao_charge_in_the_clean_stack": 1.22}, {"atom": "Zn45", "bonds_angstrom": {"O247": 1.893, "O131": 1.926, "O121": 1.967, "O243": 2.057}, "bond_angles_degrees": [94.1, 96.2, 97.7, 112.9, 121.3, 122.4], "iao_charge": 1.51, "iao_charge_in_the_clean_stack": 1.48}, {"atom": "Zn58", "bonds_angstrom": {"O121": 1.95, "O227": 1.958, "O257": 2.029, "O238": 2.214}, "bond_angles_degrees": [83.0, 94.9, 97.8, 106.5, 129.0, 131.8], "iao_charge": 1.54, "iao_charge_in_the_clean_stack": 1.52}, {"atom": "O243", "bonds_angstrom": {"Ga17": 1.823, "Zn50": 2.011, "Zn45": 2.057, "In33": 2.174}, "bond_angles_degrees": [85.7, 95.7, 103.2, 116.2, 117.1, 136.4], "iao_charge": -1.04, "iao_charge_in_the_clean_stack": -1.02}], "new_bonds_angstrom": {"Ga5–O93": 2.02, "Ga9–B271": 2.01, "In26–O87": 2.34, "In26–O128": 2.17, "In33–O75": 2.4, "Zn45–O121": 1.97, "Zn45–O243": 2.06, "Zn46–O136": 2.28, "Zn58–O257": 2.03, "O82–Al176": 2.09, "O93–B271": 1.33, "O128–B271": 1.34, "Al170–O222": 2.04}, "broken_bonds_angstrom": {"Ga9–O93": 2.77, "Ga9–O128": 3.02, "In26–O93": 3.65, "Zn45–O128": 3.42, "Zn58–O243": 3.44, "O82–Al149": 2.62, "Al165–O222": 2.83}, "largest_move_of_a_host_atom_angstrom": {"within 5 Å": 2.11, "beyond": 1.21}, "included_correction_for_periodic_images_eV": 0.06, "near_atoms_angstrom": {"B271": [0.0, 0.0, 0.0], "O93": [-0.97, 0.88, 0.25], "O128": [1.17, 0.04, 0.67], "Ga9": [-0.45, -1.11, -1.61], "Zn48": [-0.29, 2.05, 1.83], "Zn51": [2.34, -1.53, 0.33], "Ga5": [-2.88, 0.57, -0.35], "O89": [-2.13, -0.26, -2.16], "In26": [2.61, 1.59, 0.19], "Zn45": [-1.65, -0.19, 2.6], "O96": [-2.93, -1.47, -0.25], "O131": [-1.31, -2.05, 2.24], "O97": [0.61, -0.99, -3.13], "O76": [1.15, 3.13, 1.0], "O247": [-0.35, 0.95, 3.37], "O121": [-3.05, 0.8, 1.64], "Al170": [2.28, -0.33, -2.77], "O92": [-1.07, -2.86, -1.92], "O69": [3.26, 0.63, -1.61], "O198": [3.68, -0.19, 1.02], "O87": [3.15, 2.07, 2.42], "O257": [-4.92, 0.69, -0.22], "O80": [3.91, 3.15, -0.16], "Zn58": [-4.83, 0.0, 1.68], "O243": [-2.7, -0.42, 4.35], "O238": [-4.13, -1.97, 2.42], "In33": [-0.95, 0.42, 5.32], "Ga17": [-3.44, -2.08, 4.17], "O227": [5.33, 0.62, 3.34], "Zn50": [-3.96, 1.06, 4.87]}}, "change of HSE06's formation energy in a cell of twice the area, eV": 0.06, "higher_forms_without_the_electronic_search": {"r²SCAN": [{"eV_higher": 0.44, "net_spin_moment_mu_B": 0, "new_bonds_angstrom": {"Ga5–O93": 2.08, "In26–B271": 2.31, "In33–O75": 2.42, "Zn45–O121": 1.96, "Zn45–O243": 2.08, "Zn58–O257": 2.0, "O82–Al176": 2.1, "O93–B271": 1.33, "O128–B271": 1.39, "Al170–O222": 2.11}, "broken_bonds_angstrom": {"Ga9–O93": 2.84, "In26–O93": 3.26, "Zn45–O128": 3.39, "Zn58–O243": 3.31, "O82–Al149": 2.61, "Al165–O222": 2.8}}, {"eV_higher": 0.58, "net_spin_moment_mu_B": 0, "new_bonds_angstrom": {"Ga5–O93": 2.11, "In26–B271": 2.29, "In33–O75": 2.43, "Zn45–O121": 1.97, "Zn45–O243": 2.08, "Zn58–O257": 2.02, "O93–B271": 1.34, "O128–B271": 1.39, "Al165–O269": 2.16}, "broken_bonds_angstrom": {"Ga9–O93": 2.67, "In26–O93": 3.23, "Zn45–O128": 3.23, "Zn58–O243": 3.27, "O92–Al143": 2.36, "Al162–O269": 2.47}}, {"eV_higher": 0.74, "net_spin_moment_mu_B": 0, "new_bonds_angstrom": {"Ga5–B271": 2.12, "In26–O87": 2.42, "In33–O75": 2.29, "Zn45–O121": 1.97, "Zn45–O243": 2.06, "Zn58–O257": 1.93, "O82–Al176": 2.1, "O93–B271": 1.32, "O128–B271": 1.39, "Al170–O222": 2.03}, "broken_bonds_angstrom": {"Ga5–O257": 2.97, "Ga9–O93": 3.75, "Zn45–O128": 3.58, "Zn58–O243": 3.38, "O82–Al149": 2.59, "O92–Al143": 2.54, "Al165–O222": 2.9}}, {"eV_higher": 1.21, "net_spin_moment_mu_B": 0, "new_bonds_angstrom": {"In26–B271": 2.25, "O93–B271": 1.33, "O128–B271": 1.43, "Al165–O269": 2.07}, "broken_bonds_angstrom": {"In26–O93": 3.19, "Al162–O269": 2.6}}, {"eV_higher": 2.18, "net_spin_moment_mu_B": 0, "new_bonds_angstrom": {"In26–O87": 2.47, "Zn48–B271": 2.02, "O82–Al176": 2.15, "O93–B271": 1.24, "Al170–O222": 2.02}, "broken_bonds_angstrom": {"Zn48–O93": 3.19, "O82–Al149": 2.57, "Al165–O222": 2.78}}]}}], "agreement_of_the_functionals": {"formation_energies_of_one_sign": "3 of 3"}, "run_times": ["r²SCAN relaxation in our DFT code, 17 runs (270 to 271 atoms): 85 to 1,267 s each on 16 vCPUs (AMD EPYC, AMD EPYC 9755, Intel Xeon, Intel Xeon Platinum 8488C).", "search of the defect's forms with the learned potential PET-MAD, 2 runs (271 atoms): 850 to 1,526 s each on 16 vCPUs (AMD EPYC).", "r²SCAN single point with a search for lower states in our DFT code, 4 runs (270 to 271 atoms): 137 to 688 s each on 16 vCPUs (AMD EPYC).", "r²SCAN rough single points on the proposed forms in our DFT code, 7 runs (271 atoms): 113 to 516 s each on 16 vCPUs (AMD EPYC, Intel Xeon, Intel Xeon Platinum 8488C).", "relaxations with a learned potential, and not DFT, 6 runs (271 atoms): 9 to 20 s each on one shared H100.", "r²SCAN relaxation in our DFT code, 8 runs (270 to 271 atoms): 12 to 19 s each on one H100.", "r²SCAN single point with a search for lower states in our DFT code (271 atoms): 13 s on one H100.", "HSE06 relaxation in our DFT code, 2 runs (270 to 540 atoms): 25 to 29 s each on one H200.", "HSE06 single point with a search for lower states in our DFT code (270 atoms): 588 s on 32 vCPUs (AMD EPYC).", "HSE06 relaxation in our DFT code, 7 runs (271 to 541 atoms): 18 to 88 s each on one H100.", "HSE06 single point with a search for lower states in our DFT code, 5 runs (271 atoms): 38 to 97 s each on one H100.", "HISS single point with a search for lower states in our DFT code, 3 runs (271 atoms): 62 to 92 s each on one H100.", "HISS single point with a search for lower states in our DFT code (270 atoms): 559 s on 32 vCPUs (AMD EPYC).", "TASK single point with a search for lower states in our DFT code, 3 runs (271 atoms): 15 to 25 s each on one H100.", "TASK single point with a search for lower states in our DFT code (270 atoms): 145 s on 16 vCPUs (AMD EPYC)."]}